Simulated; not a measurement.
{"formula": "CaLa2CoO6", "space_group": "P-1", "property": "band gap", "method": {"name": "HSE06, without phonons or spin–orbit coupling", "program": "dft", "known_error": "In our tests on 44 magnetic insulators of 3d metals, HSE06 missed the measured gap, mostly an edge of absorption, by 0.7 eV on average, and was usually too wide."}, "notes": ["Whether the gap is direct is left open, since the calculated cell is nearly 2 copies of a smaller one, whose bands it folds together.", "Excitations within a partly filled d shell can absorb light far below this gap.", "The remaining notes are on the crystal's structure and ground state.", "The crystal's structure is within 0.1 Å of space group R-3.", "r²SCAN+U can choose the wrong magnetic order, or give one to a crystal that really has none."], "caution": "The crystal's structure or ground state is in some doubt; see the notes after the results.", "values": {"band_gap_eV": 3.1, "gap_type": null, "least_direct_gap_eV": null, "sizes_of_the_largest_moments_within_atomic_spheres_μB": {"Co": 1.02}}, "structure": {"cell": {"a": 5.568, "b": 5.564, "c": 18.846, "alpha": 83.32, "beta": 83.32, "gamma": 62.24}, "sites": [["Ca", "2i", 0.1243, 0.1256, 0.625], ["Ca", "2i", 0.374, 0.3749, 0.8749], ["La", "2i", 0.0513, 0.0538, 0.8105], ["La", "2i", 0.198, 0.1966, 0.439], ["La", "2i", 0.3045, 0.3033, 0.0606], ["La", "2i", 0.4462, 0.4466, 0.6892], ["Co", "1a", 0, 0, 0], ["Co", "1h", 0.5, 0.5, 0.5], ["Co", "2i", 0.2512, 0.2497, 0.25], ["O", "2i", 0.0081, 0.8411, 0.6966], ["O", "2i", 0.0294, 0.3883, 0.1722], ["O", "2i", 0.0747, 0.5965, 0.2861], ["O", "2i", 0.1792, 0.6528, 0.9639], ["O", "2i", 0.2232, 0.8651, 0.0779], ["O", "2i", 0.2428, 0.411, 0.5542], ["O", "2i", 0.2575, 0.0908, 0.9466], ["O", "2i", 0.2778, 0.6348, 0.4223], ["O", "2i", 0.3242, 0.849, 0.536], ["O", "2i", 0.4277, 0.9026, 0.214], ["O", "2i", 0.4731, 0.1109, 0.3277], ["O", "2i", 0.4898, 0.6594, 0.8033]], "relaxed_in": "r²SCAN+U (U = 2.3 eV on Co)", "starting_structure": "a calculated one from the Materials Project"}, "ground_state": {"method": "r²SCAN+U", "program": "dft", "energy_above_hull_meV_per_atom": 43, "band_gap_eV": 2.0, "magnetic_order": "ferrimagnetic", "kind_of_order_is_decided_in_this_method": false}, "notes_on_the_results": {"notes": ["The remaining notes are on the crystal's structure and ground state.", "The magnetic order is undecided, since the lowest states are too close to rank with confidence. Its opposed Co moments are equal, as in an antiferromagnet, and it counts as ferrimagnetic only because no symmetry relates their sites."]}, "run_times": {"this_property": ["HSE06 single point with band energies (40 atoms, 16 k-points, bands at 6 k-points, spin-polarised): 3.4 min on 32 vCPUs (AMD EPYC)."]}}